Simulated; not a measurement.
{"formula": "CaSc3Pd4", "space_group": "P4/mmm", "property": "optical response and colour of a metal", "method": {"name": "r²SCAN", "program": "dft", "known_error": "In our tests on 21 metals, its reflectance near 633 nm missed the measured one by 4 percentage points in the median, but by 19 to 28 in copper, TiN and AuAl₂, and in an earlier test by 38 in VN."}, "notes": ["The spectrum is that of independent particles, without local fields or spin–orbit coupling. The free electrons' damping isn't calculated, but taken as 0.1 eV. The transitions between bands are smeared by 0.1 eV, and their lifetimes, which would smooth peaks and dips, are left out.", "A reflectance is a flat surface's at normal incidence, and the colour is that of its mirror reflection in daylight. They and ε are means over polarisations. The film is free-standing and has that mean ε, and the sunlight is AM1.5G. The sphere is far smaller than the wavelength, and a value for a range is a mean over photon energy.", "The lowest plasmon is taken as the first energy at which ε₁ rises through zero with an ε₂ under 2, or under 5 if that zero is sharp. The strongest peak of energy loss can lie far higher. Over 8 eV ε₁ often grazes zero, so the plasmon can be many eV wide, and another zero could have counted. Its energy hasn't been tested against measurement."], "values": {"unscreened_plasma_energy_of_free_electrons_eV": 5.35, "least_unscreened_plasma_energy_over_polarisations_eV": 4.51, "polarisation_of_plasmon_and_onset": "across c", "lowest_plasmon_eV": 10.5, "interband_onset_eV": null, "reflectance_percent": {"450 nm": 36, "550 nm": 44, "633 nm": 61, "650 nm": 64}, "permittivity_at_633_nm": {"ε1": -5.6, "ε2": 6.0}, "interband_ε2": {"0.5 eV": 47, "0.75 eV": 39, "1 eV": 28, "1.25 eV": 16, "1.5 eV": 9.1, "2 eV": 5.6, "3 eV": 4.8, "5 eV": 12}, "plasmonic_quality_−ε1/ε2_at_633_nm": 0.93, "colour_CIELAB": {"L*": 74, "a*": 8, "b*": 13, "C*": 16}, "sunlight_absorbed_by_an_opaque_piece_percent": 36, "daylight_through_a_10_nm_film_percent": 53, "width_of_hyperbolic_range_eV": 0.0, "absorption_of_a_small_sphere_in_water_um2_per_um3": {"400 to 700 nm": 35, "700 to 1350 nm": 5.2}, "mean_interband_ε2_from_800_to_2500_nm": 27}, "structure": {"cell": {"a": 3.325, "c": 13.632}, "sites": [["Ca", "1a", 0, 0, 0], ["Sc", "1b", 0, 0, 0.5], ["Sc", "2g", 0, 0, 0.2594], ["Pd", "2h", 0.5, 0.5, 0.1538], ["Pd", "2h", 0.5, 0.5, 0.3838]], "relaxed_in": "r²SCAN", "starting_structure": "a guess, made by putting other elements into another crystal's structure, and relaxing or resizing it with learned potentials"}, "ground_state": {"method": "r²SCAN", "program": "dft", "energy_above_hull_meV_per_atom": 0, "magnetic_order": "none"}, "notes_on_the_results": {"notes": ["The free electrons' plasma energy is 5.35 eV (5.7 across c and 4.5 along c). The plasmon is given for light polarised across c, where the crystal conducts best. That polarisation's ε₁ first rises through zero at 2.85 eV, but with an ε₂ of 4.6 that is too damped to count as a plasmon. With such a loss a zero counts only if its width is under a fifth of its energy, and this one's width is 1.12 eV. The lowest zero that is sharp, or has little loss, is the plasmon at 10.50 eV.", "Up to 8 eV, the mean ε₂ of the transitions between bands has a local peak of 13 at 4.8 eV. For light polarised across c, the ε₂ of the transitions between bands is already over 1 at 0.3 eV, the lowest energy that is looked at, so no onset is given. A clear window, in which it stays under 1 just above the plasmon, is looked for only where the plasmon lies under 5 eV.", "At 633 nm, by axis, ε is −6.3 + 5.4i across c and −4.2 + 7.3i along c. Depending on the polarisation, it reflects 65% across c and 53% along c, a contrast of 12 points.", "Between 0.5 and 5 eV, a small sphere of it in water absorbs with its most prominent peak at 2.80 eV, where its cross-section for each volume is 41 μm² per μm³ and ε is −0.40 + 4.9i. The sphere's plasmon needs ε₁ near −3.5 and a small ε₂.", "From 2.35 eV to 2.61 eV, ε₁ is negative for one polarisation and positive for another, and that is the widest of several such stretches. But to count as hyperbolic it has to be larger in size than ε₂ in both, and no such range is 0.05 eV wide. Within that stretch it comes nearest at 2.40 eV, where ε is −1.7 + 5.8i across c and 0.46 + 7.5i along c."]}, "run_times": {"this_property": ["r²SCAN single point with independent-particle optics (8 atoms, 392 k-points, 146 bands, k·p interpolation between the k-points): 1.7 min on 4 vCPUs (AMD EPYC)."]}}